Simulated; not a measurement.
{"material": "amorphous Ca₀.₉Si₀.₁O₁.₁ on GaN", "family": "amorphous insulators on GaN and silicon carbide", "design": {"channel": "GaN", "host": "Ca", "guest": "Si", "share": 0.1, "nitrogen": 0}, "what": "one cell of amorphous Ca₀.₉Si₀.₁O₁.₁", "formula": "Ca48O58Si5", "method": "Quenched from the melt with the learned potential PET-MAD, which also gave the vibrations, and relaxed with its cell in r²SCAN (our DFT code). The gap with vibrations is from one snapshot, so its difference from the gap at rest is noisy. A gap is at Γ. It passes over one filled level for every 20 anions, and up to as many empty ones that are spread over fewer than ten atoms. Our DFT code is version 0.2.0, and VASP is version 6.6.1, in our patched build r10. PET-MAD gives forces in two ways, as the gradient of its energy and by a quicker direct prediction, which needn't agree with it. This cell was quenched with the gradient, and the glasses in the method's own check against measurements with the direct forces. The optical permittivity is from r²SCAN in VASP.", "check_against_measurements": {"summary": "Barriers for holes were compared with 18 photoemission values from three groups, mostly of simple oxides on GaN. A change of insulator within one group's values was 0.63 eV off, against 1.03 eV for predicting no change, but among the metal oxides alone it was hardly better than predicting no change. Barriers for electrons failed the same check (1.6 eV off, no better than no change), and oxynitrides, the interface's own dipole and the other properties are unchecked.", "properties": {"barrier for holes": {"bar": "missed, with an error in a change of 0.63 eV, where 0.5 was allowed and predicting no change gives 1.03", "least_change_taken_as_resolved": "0.65 eV"}}, "failed": {"barrier for electrons": "an error in a change of 1.63 eV, against a bar of 0.50 and 1.60 for predicting no change"}}, "known_limit": "Against 12 measured cases on GaN and SiC, ten of this method's conduction edges were within about 0.8 eV, as often high as low. MgO's was about 3 eV too low, and that of an oxide of Al and Ti 1.5 eV too high. So a change in the barrier for electrons between insulators was no better than predicting none.", "caveats": ["By our own rule, a cell is partly crystallised if its cations' strongest Bragg peak is over half a perfect crystal's. Glassy ones have 0.15 to 0.4 of it, and some lie between.", "The hybrid's gaps of these glasses can miss those of real films by about 2 eV either way. Silica's is 9.9 eV against a measured 8.9 (Afanas'ev and Stesmans, 2000), and MgO's barriers on GaN are 2.3 eV for holes and 0.1 for electrons, against a measured 1.2 and 2.8 (Supardan and colleagues, 2019)."], "quench_ps": 13.8, "partly_crystallised": false, "density_g_cm3": 3.015, "optical_permittivity_zz": 3.217, "gap_ev": {"r2scan": 3.711, "hse06": 4.675, "dielectric_dependent_pbe0": 5.948, "dielectric_dependent_pbe0_with_vibrations": 5.808}, "cations": {"Ca": {"anions_around": 5.458, "median_bond_angstrom": 2.354}, "Si": {"anions_around": 4.0, "median_bond_angstrom": 1.64}}, "largest_force_left_ev_angstrom": 0.015, "structure_from_learned_potential": {"lattice_angstrom": [[11.952, 0.0, 0.0], [0.0, 11.952, 0.0], [0.0, 0.0, 11.952]], "sites_fractional": [["Ca", 0.3222, 0.2735, 0.6536], ["O", 0.1202, 0.9976, 0.4918], ["Ca", 0.916, 0.273, 0.0412], ["Ca", 0.4627, 0.4313, 0.7955], ["Ca", 0.3465, 0.8382, 0.2086], ["Ca", 0.6822, 0.8815, 0.8174], ["Ca", 0.5767, 0.0121, 0.0421], ["O", 0.621, 0.6181, 0.2025], ["O", 0.3632, 0.8757, 0.7693], ["O", 0.0714, 0.582, 0.6961], ["O", 0.6317, 0.561, 0.479], ["Ca", 0.4331, 0.1906, 0.2004], ["Ca", 0.4023, 0.1294, 0.8625], ["O", 0.2964, 0.2885, 0.847], ["O", 0.012, 0.7427, 0.8424], ["O", 0.7933, 0.4863, 0.7173], ["O", 0.1789, 0.8574, 0.089], ["Ca", 0.3399, 0.8871, 0.9564], ["O", 0.1941, 0.2975, 0.5052], ["Ca", 0.6138, 0.4372, 0.3312], ["O", 0.023, 0.1128, 0.0348], ["O", 0.3955, 0.0, 0.115], ["Ca", 0.2033, 0.0658, 0.1089], ["Ca", 0.6502, 0.3226, 0.0786], ["O", 0.0128, 0.3521, 0.21], ["O", 0.4531, 0.1528, 0.3787], ["O", 0.2776, 0.4948, 0.0058], ["O", 0.0348, 0.0856, 0.753], ["O", 0.6682, 0.8207, 0.3779], ["O", 0.1621, 0.0802, 0.2977], ["Ca", 0.21, 0.97, 0.726], ["Ca", 0.3891, 0.3439, 0.0194], ["Si", 0.1114, 0.7006, 0.7571], ["O", 0.7923, 0.2129, 0.1598], ["O", 0.7425, 0.701, 0.8158], ["Ca", 0.6525, 0.196, 0.8228], ["Ca", 0.1406, 0.3997, 0.0805], ["Ca", 0.2217, 0.6709, 0.0238], ["Ca", 0.706, 0.4987, 0.8811], ["O", 0.8657, 0.9541, 0.8312], ["O", 0.9787, 0.1512, 0.4003], ["O", 0.7684, 0.4527, 0.2115], ["Ca", 0.7313, 0.8904, 0.5412], ["Ca", 0.1558, 0.2784, 0.3126], ["O", 0.1628, 0.5147, 0.379], ["O", 0.1192, 0.611, 0.1829], ["Ca", 0.6468, 0.6424, 0.6623], ["Ca", 0.0676, 0.1784, 0.5756], ["Ca", 0.7794, 0.4288, 0.5454], ["Ca", 0.9954, 0.8494, 0.5269], ["O", 0.8939, 0.9946, 0.6079], ["Ca", 0.5699, 0.9949, 0.3561], ["O", 0.4021, 0.7284, 0.0517], ["O", 0.2209, 0.6701, 0.8314], ["Ca", 0.0328, 0.8041, 0.204], ["Ca", 0.8973, 0.3365, 0.7783], ["Ca", 0.8568, 0.0395, 0.174], ["O", 0.6715, 0.9976, 0.2007], ["Ca", 0.3191, 0.5076, 0.4998], ["O", 0.5637, 0.0278, 0.8331], ["O", 0.6567, 0.838, 0.999], ["Si", 0.0565, 0.0398, 0.3746], ["Si", 0.1917, 0.6244, 0.3011], ["O", 0.1398, 0.7382, 0.3601], ["O", 0.9035, 0.5073, 0.435], ["O", 0.8199, 0.1541, 0.7352], ["O", 0.84, 0.6628, 0.2238], ["O", 0.5398, 0.4644, 0.9786], ["O", 0.3185, 0.4633, 0.6758], ["O", 0.5851, 0.8153, 0.628], ["O", 0.2327, 0.036, 0.9067], ["O", 0.7626, 0.5941, 0.031], ["Ca", 0.7797, 0.6607, 0.4101], ["Ca", 0.3792, 0.6956, 0.7223], ["O", 0.7077, 0.2951, 0.4376], ["Ca", 0.565, 0.6769, 0.9611], ["Ca", 0.4417, 0.5525, 0.1405], ["Ca", 0.0523, 0.4564, 0.5362], ["O", 0.0462, 0.3611, 0.9115], ["O", 0.5192, 0.2, 0.0036], ["Ca", 0.4862, 0.9713, 0.6637], ["Ca", 0.8544, 0.2956, 0.3064], ["O", 0.5246, 0.6022, 0.7881], ["O", 0.3936, 0.8933, 0.3952], ["O", 0.2575, 0.2573, 0.1421], ["O", 0.6438, 0.0566, 0.53], ["O", 0.4943, 0.3745, 0.2034], ["O", 0.7661, 0.3221, 0.9204], ["Si", 0.9022, 0.044, 0.7372], ["Ca", 0.8425, 0.7536, 0.9617], ["Ca", 0.0238, 0.9427, 0.955], ["O", 0.9769, 0.94, 0.3301], ["O", 0.8498, 0.7431, 0.5596], ["Ca", 0.1962, 0.4669, 0.8236], ["O", 0.939, 0.3117, 0.5933], ["Ca", 0.9694, 0.5223, 0.2674], ["O", 0.3619, 0.676, 0.5382], ["Ca", 0.3075, 0.0643, 0.4414], ["Ca", 0.1288, 0.1908, 0.8898], ["Ca", 0.5561, 0.2154, 0.5197], ["Ca", 0.8105, 0.1568, 0.5364], ["O", 0.1336, 0.7959, 0.6585], ["O", 0.3265, 0.0846, 0.6318], ["O", 0.5168, 0.2693, 0.7034], ["O", 0.9061, 0.8749, 0.089], ["Ca", 0.2531, 0.8083, 0.492], ["Ca", 0.8885, 0.6478, 0.714], ["O", 0.3251, 0.6372, 0.2786], ["Ca", 0.7096, 0.8192, 0.1875], ["Ca", 0.5145, 0.736, 0.449], ["Si", 0.7464, 0.5788, 0.1638]]}, "structure_after_r2scan": {"lattice_angstrom": [[12.092, 0.277, -0.691], [0.277, 12.003, -0.589], [-0.691, -0.589, 11.427]], "sites_fractional": [["Ca", 0.3205, 0.2786, 0.6241], ["O", 0.1265, 0.9972, 0.5045], ["Ca", 0.9244, 0.2478, 0.0336], ["Ca", 0.4241, 0.4351, 0.8189], ["Ca", 0.3526, 0.8424, 0.2086], ["Ca", 0.7156, 0.8995, 0.88], ["Ca", 0.5601, 0.0215, 0.096], ["O", 0.6112, 0.624, 0.1879], ["O", 0.3301, 0.8431, 0.6917], ["O", 0.0919, 0.6694, 0.6385], ["O", 0.6555, 0.5546, 0.4892], ["Ca", 0.4194, 0.2174, 0.2453], ["Ca", 0.4211, 0.1397, 0.8512], ["O", 0.2941, 0.2929, 0.8404], ["O", 0.0384, 0.6689, 0.8614], ["O", 0.7859, 0.4932, 0.7336], ["O", 0.1878, 0.8646, 0.0814], ["Ca", 0.3108, 0.8546, 0.9031], ["O", 0.1674, 0.2972, 0.4914], ["Ca", 0.6144, 0.4367, 0.3291], ["O", 0.0444, 0.0996, 0.0244], ["O", 0.4181, 0.0209, 0.2193], ["Ca", 0.2189, 0.0535, 0.1075], ["Ca", 0.6544, 0.294, 0.0558], ["O", 0.9989, 0.3515, 0.2014], ["O", 0.4018, 0.2379, 0.4411], ["O", 0.2682, 0.4933, 0.0128], ["O", 0.0401, 0.1088, 0.7399], ["O", 0.6646, 0.8105, 0.3898], ["O", 0.1491, 0.0562, 0.2982], ["Ca", 0.2066, 0.9944, 0.7048], ["Ca", 0.3741, 0.3354, 0.0389], ["Si", 0.1209, 0.7206, 0.775], ["O", 0.7987, 0.1943, 0.142], ["O", 0.7926, 0.741, 0.8065], ["Ca", 0.6853, 0.157, 0.7698], ["Ca", 0.14, 0.418, 0.1071], ["Ca", 0.2113, 0.6717, 0.024], ["Ca", 0.6612, 0.444, 0.8532], ["O", 0.8458, 0.0249, 0.7937], ["O", 0.9728, 0.1512, 0.3936], ["O", 0.745, 0.4427, 0.1946], ["Ca", 0.7428, 0.8779, 0.5864], ["Ca", 0.1307, 0.2512, 0.2999], ["O", 0.1699, 0.514, 0.3354], ["O", 0.085, 0.6257, 0.1599], ["Ca", 0.6558, 0.6396, 0.6922], ["Ca", 0.0407, 0.2307, 0.5836], ["Ca", 0.799, 0.4173, 0.5514], ["Ca", 0.0081, 0.8297, 0.5215], ["O", 0.8981, 0.9909, 0.5748], ["Ca", 0.5598, 0.9702, 0.3754], ["O", 0.3974, 0.7359, 0.0468], ["O", 0.2433, 0.6805, 0.8325], ["Ca", 0.0498, 0.8285, 0.1879], ["Ca", 0.9028, 0.3542, 0.7977], ["Ca", 0.8569, 0.0283, 0.1743], ["O", 0.6988, 0.0084, 0.2619], ["Ca", 0.3453, 0.4582, 0.4216], ["O", 0.5786, 0.0305, 0.8319], ["O", 0.6352, 0.8514, 0.0321], ["Si", 0.0535, 0.0343, 0.3837], ["Si", 0.1747, 0.6357, 0.2831], ["O", 0.1217, 0.7367, 0.3689], ["O", 0.9075, 0.4822, 0.4317], ["O", 0.8505, 0.1977, 0.6546], ["O", 0.8271, 0.6476, 0.2128], ["O", 0.5225, 0.4364, 0.998], ["O", 0.2858, 0.4681, 0.6636], ["O", 0.5921, 0.8001, 0.6305], ["O", 0.2795, 0.0416, 0.9087], ["O", 0.7333, 0.5729, 0.0062], ["Ca", 0.7779, 0.6469, 0.4086], ["Ca", 0.364, 0.6442, 0.6905], ["O", 0.7063, 0.2887, 0.4216], ["Ca", 0.5594, 0.685, 0.9797], ["Ca", 0.4286, 0.5617, 0.1367], ["Ca", 0.1079, 0.4829, 0.5407], ["O", 0.0489, 0.3533, 0.9351], ["O", 0.501, 0.1944, 0.0611], ["Ca", 0.4797, 0.9454, 0.6583], ["Ca", 0.8546, 0.307, 0.2979], ["O", 0.5247, 0.5885, 0.7969], ["O", 0.4033, 0.8892, 0.4262], ["O", 0.2457, 0.2522, 0.1466], ["O", 0.6359, 0.0622, 0.5474], ["O", 0.4398, 0.4154, 0.259], ["O", 0.7668, 0.2924, 0.9034], ["Si", 0.9102, 0.077, 0.6945], ["Ca", 0.8764, 0.6863, 0.9696], ["Ca", 0.0009, 0.9414, 0.9209], ["O", 0.9685, 0.9376, 0.3264], ["O", 0.8667, 0.7406, 0.5531], ["Ca", 0.1661, 0.4485, 0.8233], ["O", 0.0156, 0.4066, 0.6715], ["Ca", 0.968, 0.5255, 0.2699], ["O", 0.3773, 0.6314, 0.4973], ["Ca", 0.3098, 0.0643, 0.4448], ["Ca", 0.15, 0.1908, 0.9066], ["Ca", 0.5687, 0.2408, 0.5397], ["Ca", 0.7836, 0.103, 0.4463], ["O", 0.1078, 0.8566, 0.7824], ["O", 0.3437, 0.0913, 0.6452], ["O", 0.538, 0.2985, 0.7277], ["O", 0.9002, 0.8674, 0.0547], ["Ca", 0.2795, 0.7907, 0.4948], ["Ca", 0.9103, 0.6289, 0.6951], ["O", 0.2925, 0.6683, 0.2454], ["Ca", 0.7222, 0.8199, 0.2111], ["Ca", 0.5281, 0.7161, 0.4556], ["Si", 0.7266, 0.5661, 0.1455]]}, "run_times": ["r²SCAN and HSE06 on the channel's crystal in our DFT code (4 atoms): 11 s on 16 vCPUs (Intel Xeon).", "melt and quench of the insulator on the channel with PET-MAD, 10 runs (295 atoms): 713 to 2,824 s each on 16 vCPUs (AMD EPYC, Intel Xeon).", "r²SCAN relaxation of the stack in our DFT code, 10 runs (385 atoms): 631 to 1,367 s each on 16 vCPUs (AMD EPYC, Intel Xeon).", "melt, quench and vibrations of the glass with PET-MAD, on its energy's gradient, 6 runs (111 atoms): 3,617 to 3,742 s each on 4 vCPUs (AMD EPYC).", "r²SCAN relaxation of the glass in our DFT code, 6 runs (111 atoms): 150 to 473 s each on 16 vCPUs (AMD EPYC).", "levels of the glass in our DFT code, once with HSE06 and twice with dielectric-dependent PBE0, 6 runs (111 atoms): 240 to 709 s each on 16 vCPUs (AMD EPYC, Intel Xeon)."]}